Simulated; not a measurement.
{"title": "an adsorbed RuOCl₂ taking Cl from the terrace, and leaving as RuOCl₃, on Ru(0001) with 1 Cl on the cell's terrace", "sort": "a metal adatom's uptake of a ligand, and its desorption", "process": "chemical etching, by neutral molecules or atoms in a vacuum, with no ions, light or solvent", "equation": "*RuOCl₂ + *Cl → RuOCl₃(g)", "notation": "A star marks an atom or group that is bound to the metal, and (g) one molecule in the gas. The adatom is written with every ligand that touches it, whether or not that also touches the terrace.", "surface": "Ru(0001), with one Ru adatom as *RuOCl₂, and 1 further Cl on the terrace in each cell (1.0 per nm²). A learned potential relaxed 240 arrangements, and DFT 3 of the lowest that have just those ligands on the adatom, a further Cl near it and a whole terrace. The lowest that kept those ligands and the terrace in DFT is used, and another form may be lower.", "series": [{"series": "A metal's adatom takes a ligand from the terrace and desorbs (the element that it takes: Cl; the atoms of that element that it already has: 2; its other ligands, which are O atoms: 1; the atoms of that element on the cell's terrace: 1)", "what_changes": "the metal and its face", "here": "Ru on Ru(0001)"}, {"series": "A metal's adatom takes a ligand from the terrace and desorbs (the metal and its face: Ru on Ru(0001); the atoms of that element that it already has: 2; its other ligands, which are O atoms: 1; the atoms of that element on the cell's terrace: 1)", "what_changes": "the element that it takes", "here": "Cl"}, {"series": "A metal's adatom takes a ligand from the terrace and desorbs (the metal and its face: Ru on Ru(0001); the element that it takes: Cl; its other ligands, which are O atoms: 1; the atoms of that element on the cell's terrace: 1)", "what_changes": "the atoms of that element that it already has", "here": 2}, {"series": "A metal's adatom takes a ligand from the terrace and desorbs (the metal and its face: Ru on Ru(0001); the element that it takes: Cl; the atoms of that element that it already has: 2; the atoms of that element on the cell's terrace: 1)", "what_changes": "its other ligands, which are O atoms", "here": 1}, {"series": "A metal's adatom takes a ligand from the terrace and desorbs (the metal and its face: Ru on Ru(0001); the element that it takes: Cl; the atoms of that element that it already has: 2; its other ligands, which are O atoms: 1)", "what_changes": "the atoms of that element on the cell's terrace", "here": 1}], "method": {"slab": "The slab was cut from the bulk crystal, with 4 atomic layers. The lowest 2 are held at the bulk's places. For this record DFT relaxed all but the 32 held atoms of the slab's 69 (Ru₆₅OCl₃), in a periodic cell of 10.79 by 10.79 Å at 120° (1.01 nm²) that is 22.5 Å high.", "dft": "Plane-wave PAW DFT, with a cutoff of 540 eV (around which the plane waves fade out), a 3×3 mesh of k-points shifted from Γ by 0.5 and 0.5 of a step, Gaussian smearing of 0.2 eV and a dipole correction. Each gas is one molecule in a box, at the same cutoff. Structures were converged on r²SCAN+rVV10's own forces, to 0.03 eV/Å unless a doubt says otherwise, by our optimiser, in which a learned potential only chooses the next point. Each energy is then a single point with a search for lower electronic states, magnetic ones included. The values in rev-vdW-DF2 and RPBE are such single points on r²SCAN+rVV10's structures, and not those methods' own minima or saddles. RPBE has no dispersion term, so can put a state that dispersion binds, as it does a large adsorbed molecule, far too high.", "search": "Paths were searched with the potential PET-MAD (PET-MAD-S 1.6, learned from r²SCAN without spin), with D3(BJ) added. From 2 choices of reacting atoms it relaxed 325 poses with the bonds half made, tried to climb from 3 of them to saddles, and drove the bonds from 30 other starts, and found 33 paths, repeats included. The choices were of these sorts: with Cl pulled along the terrace; with Cl pulled off the terrace. One of the lowest paths was then tried in DFT. A path, or another reaction altogether, may exist. Beside those counts, a second search from 21 new starts, with another learned potential, offered DFT no further path.", "zero_point_terms": "They are harmonic, from the vibrations of 9 atoms at and around the reacting bonds, with all the others held.", "warnings": "The optimiser's points go through the program's interface for dynamics, which can warn of a trajectory's energy whenever the search jumps to an unrelated structure. A real change of electronic state at a given structure shows against its single point, and is then listed as a doubt."}, "known_errors": ["This sort of step hasn't been checked against measurements. In a related check of 14 measured bonds of H, O, Cl and I atoms to metals, r²SCAN+rVV10 overbound by a mean 12% (28% in the four with a halogen), where RPBE erred by 5%.", "In 25 such steps whose site and path were searched again, from other seeds and harder, the barrier moved by a mean 0.09 eV (16%). It fell by 0.1 to 0.2 eV in four, and rose by 0.1 to 0.5 eV in six. ", "Energies are electronic ones, extrapolated to no smearing, with no zero-point, thermal or entropy terms and no spin–orbit coupling. They hold for this slab and coverage, and the slab's size wasn't varied for this case.", "The adatom stands for one that a step edge, an ion or earlier etching has supplied, and the cost of making it isn't included. Real metals often etch through a thicker reacted layer, or as dimers and trimers, which weren't calculated."], "doubts": ["The leaving molecule has an open shell, for which semilocal DFT without spin–orbit coupling is less sure. That bears only on the energies to the gas."], "reacting_bonds": {"mechanism_searched": "The adatom binds one more Cl, which may also stay bound to the terrace. The path ends at the adsorbed RuOCl₃, if that has a minimum, and the desorption is then given only as an energy.", "bonds_to_form": ["Ru65–Cl69"], "bonds_free_to_break_or_stay": ["Ru63–Cl69", "Ru64–Cl69", "Ru52–Cl69"]}, "outcome": "No path for this step was found, so the barrier is unknown. The search ended thus: “It reacted in another way first.” The product is the lowest that a separate search with the potential found, relaxed by DFT.", "values": [{"quantity": "barrier", "definition": "No path was found.", "eV": null}, {"quantity": "reaction energy", "definition": "The energy of the products apart less that of the surface before the step. It's negative where the step releases energy.", "eV": {"r²SCAN+rVV10": 6.52, "rev-vdW-DF2": 5.95, "RPBE": 3.96}, "agreement": "The slab's 2 methods with dispersion agree on the sign, and span 0.57 eV, or 9% of r²SCAN+rVV10's value. RPBE, without dispersion, has the same sign as r²SCAN+rVV10.", "zero_point_term_to_add_eV": {"r²SCAN+rVV10": -0.03}}, {"quantity": "reaction energy to the lowest adsorbed product found", "definition": "The energy of the lowest adsorbed product of a separate search, to which no path was calculated, less that of the surface before the step. In it the adatom is on 1 terrace atom, and has O at 1.98 Å (on 2 terrace atoms), Cl at 2.38 Å (on 1 terrace atom), Cl at 2.38 Å (on 1 terrace atom) and Cl at 2.53 Å (on 2 terrace atoms).", "eV": {"r²SCAN+rVV10": 0.18, "rev-vdW-DF2": 0.21, "RPBE": 0.42}, "agreement": "The slab's 2 methods with dispersion agree on the sign, and span 0.03 eV, or 17% of r²SCAN+rVV10's value. RPBE, without dispersion, has the same sign as r²SCAN+rVV10."}, {"quantity": "desorption energy from the lowest adsorbed product found", "definition": "The energy of the products apart less that of this adsorbed product. No barrier to it was searched for.", "eV": {"r²SCAN+rVV10": 6.34, "rev-vdW-DF2": 5.73, "RPBE": 3.53}, "agreement": "The slab's 2 methods with dispersion agree on the sign, and span 0.61 eV, or 10% of r²SCAN+rVV10's value. RPBE, without dispersion, has the same sign as r²SCAN+rVV10."}], "states": {"about": "All of these are r²SCAN+rVV10's, unless a key names another method. An atom's number is its place in the cell, and a bonded neighbour is any atom within about 1.3 times the sum of the covalent radii, which at a saddle can be a mere contact. Energies count from the surface before the step, with any arriving gas far away. Atoms' moments are Hirshfeld's. Where a molecule has no bound empty level, its LUMO is a state of its box. A d band's centre is taken from 10 eV below the Fermi level to 5 eV above. The dipole is the whole cell's, and is positive where its positive end is on top.", "in_order": [{"state": "the surface before the step", "is": "a minimum", "energy_eV": 0.0, "lengths_Å": {"Ru65–Cl69": 4.53, "Ru63–Cl69": 2.48, "Ru64–Cl69": 2.48, "Ru52–Cl69": 2.47}, "bonded_neighbours_Å": {"Ru52": "Cl69 2.47, 9 Ru at 2.57 to 2.74", "Ru63": "Cl69 2.48, 9 Ru at 2.56 to 2.73", "Ru64": "Cl69 2.48, 9 Ru at 2.57 to 2.73", "Ru65": "O66 1.97, Cl67 2.26, Cl68 2.50, Ru54 2.31, Ru58 2.52, Ru59 2.64", "Cl69": "Ru52 2.47, Ru64 2.48, Ru63 2.48"}, "bader_charges_e": {"Ru52": 0.09, "Ru63": 0.1, "Ru64": 0.09, "Ru65": 0.7, "Cl69": -0.47}, "work_function_eV": 5.7, "d_band_centres_from_the_fermi_level_eV": {"Ru52": -1.77, "Ru63": -1.77, "Ru64": -1.8, "Ru65": -1.69}, "dipole_e_Å": -0.31}, {"state": "the surface after the step", "is": "a minimum", "bonded_neighbours_Å": {"Ru52": "9 Ru at 2.57 to 2.70", "Ru63": "9 Ru at 2.57 to 2.70", "Ru64": "9 Ru at 2.57 to 2.70"}, "bader_charges_e": {"Ru52": -0.06, "Ru63": -0.06, "Ru64": -0.06}, "work_function_eV": 5.15, "dipole_e_Å": 0.02}, {"state": "the leaving gas", "is": "a molecule of RuOCl₃", "lengths_Å": {"Ru65–Cl69": 2.2}, "bonded_neighbours_Å": {"Ru65": "O66 1.65, Cl69 2.20, Cl67 2.20, Cl68 2.22", "Cl69": "Ru65 2.20"}, "bader_charges_e": {"Ru65": 1.6, "Cl69": -0.35}, "moments_muB": {"molecule": 1.0, "Ru65": 0.61, "O66": 0.16}, "homo_lumo_gap_eV": {"r²SCAN+rVV10": 0.9}}]}, "structures": {"about": "Positions in Å of the reacting groups and the atoms that hold them, with the vacuum along +z. The minima and saddles are r²SCAN+rVV10's. The slab is periodic in its plane, so two bonded atoms may be printed a cell apart.", "the surface before the step": "Ru52 8.09 7.81 12.31; Ru53 4.05 0.81 12.37; Ru54 2.55 3.06 12.33; Ru55 1.32 5.49 12.32; Ru58 5.48 3.09 12.39; Ru59 4.04 5.49 12.38; Ru63 6.77 5.47 12.30; Ru64 5.40 7.78 12.30; Ru65 3.80 3.59 14.20; O66 4.83 1.95 13.90; Cl67 3.26 3.06 16.33; Cl68 2.69 5.82 14.42; Cl69 6.75 7.02 14.23", "the surface after the step": "Ru52 -2.70 7.79 12.30; Ru53 -1.35 10.12 12.30; Ru54 -2.70 12.46 12.30; Ru55 1.35 5.45 12.30; Ru58 -5.40 3.12 12.30; Ru59 -6.75 5.45 12.30; Ru63 -4.05 5.45 12.30; Ru64 -5.40 7.79 12.30"}, "run_times": ["search for an adatom's site with the learned potential PET-MAD and D3(BJ), 2 runs (69 atoms): 564 to 683 s each on 16 vCPUs (AMD EPYC).", "r²SCAN+rVV10 relaxation, with the learned potential PET-MAD choosing the steps, 8 runs (64 to 69 atoms): 126 to 230 s each on 16 vCPUs (AMD EPYC, Intel Xeon).", "r²SCAN+rVV10 single point, with a search for lower electronic states, 8 runs (64 to 69 atoms): 797 to 2,059 s each on 16 vCPUs (AMD EPYC, Intel Xeon).", "r²SCAN+rVV10 relaxations of a molecule in the DFT code, from several shapes and spins (5 atoms): 2,396 s on 8 vCPUs (Intel Xeon).", "search for the step's paths with the learned potential PET-MAD and D3(BJ), 2 runs (69 atoms): 776 to 1,418 s each on 16 vCPUs (AMD EPYC, Intel Xeon).", "starts for a second search with the learned potential PET-MAD and D3(BJ), 2 runs (69 atoms): 185 to 360 s each on 8 vCPUs (AMD EPYC).", "searches for saddles and their ends with a learned potential, and not DFT, 2 runs (69 atoms): 7 to 39 s each on one shared H100.", "r²SCAN+rVV10 search for saddles and their ends in the DFT code, with the learned potential PET-MAD choosing the steps, 2 runs (69 atoms): 1,221 to 2,269 s each on 16 vCPUs (AMD EPYC).", "search for the lowest product with the learned potential PET-MAD and D3(BJ) (69 atoms): 59 s on 16 vCPUs (Intel Xeon).", "r²SCAN+rVV10 relaxation of a molecule in the DFT code, with the learned potential PET-MAD choosing the steps, 3 runs (5 atoms): 173 to 249 s each on 8 vCPUs (AMD EPYC).", "r²SCAN+rVV10 single point of a molecule in the DFT code, with a search for lower electronic states, 2 runs (5 atoms): 118 to 127 s each on 8 vCPUs (AMD EPYC).", "rev-vdW-DF2 single point of a molecule in the DFT code, with a search for lower electronic states (5 atoms): 103 s on 8 vCPUs (AMD EPYC).", "RPBE single point of a molecule in the DFT code, with a search for lower electronic states (5 atoms): 53 s on 8 vCPUs (AMD EPYC).", "rev-vdW-DF2 single point, with a search for lower electronic states, 3 runs (64 to 69 atoms): 250 to 513 s each on 16 vCPUs (AMD EPYC).", "RPBE single point, with a search for lower electronic states, 3 runs (64 to 69 atoms): 268 to 333 s each on 16 vCPUs (AMD EPYC, Intel Xeon).", "r²SCAN+rVV10 force constants by finite differences in the DFT code, 2 runs (64 to 69 atoms): 810 to 2,268 s each on 16 vCPUs (AMD EPYC).", "r²SCAN+rVV10 force constants by finite differences in the DFT code (5 atoms): 318 s on 8 vCPUs (AMD EPYC)."]}